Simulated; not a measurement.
{"formula": "Mn2GeO4", "space_group": "Pbam", "property": "electric field gradients and quadrupole couplings", "method": {"name": "r²SCAN+U (U = 1.7 eV on Mn)", "program": "dft", "known_error": "In our tests on 74 crystals, none a known magnet or with a U, 83 quadrupole couplings lay typically 10% from the measured ones, but small ones can be far off, and in four salts with nearly degenerate d orbitals Fe's Mössbauer splittings were mostly 1.6 to 3 times too large."}, "notes": ["The gradients are for atoms at rest. Vzz is the tensor's principal value of largest size. A coupling is the size of eQVzz/h, for the isotope's tabulated quadrupole moment Q (Stone, IAEA, INDC(NDS)-0833, 2021). A site's number counts its element's sites in the structure's order.", "The gradients are those of the magnetic state, whose order, uneven filling of the orbitals or slight distortion can give a site a gradient or an asymmetry that the structure's symmetry forbids. Where it makes a site's atoms differ, the largest is given. An NQR line leaves out the hyperfine field of that order, which would split it.", "The remaining notes are on the crystal's structure and ground state.", "The measured crystal that matches it was made under high pressure, and may be only metastable at normal pressure.", "A real form can lie above another if it is made at high pressure or temperature. DFT can also misrank two forms, as r²SCAN puts rutile above anatase, and hcp Co above bcc.", "In our tests on oxides of divalent Mn or Ni, the gap in r²SCAN with a U was mostly too narrow, by up to 1.8 eV.", "r²SCAN+U can choose the wrong magnetic order, or give one to a crystal that really has none."], "caution": "The crystal's structure or ground state is in some doubt; see the notes after the results.", "values": {"sites": {"Mn": {"Vzz_1e21_V_per_m2": -3.86, "asymmetry": 0.22, "Vzz_axis": "at 48° to its shortest bond (to O)", "isotope": "55Mn", "quadrupole_coupling_size_MHz": 30.8, "highest_NQR_line_MHz": 9.16}, "Ge": {"Vzz_1e21_V_per_m2": -6.7, "asymmetry": 0.65, "isotope": "73Ge", "quadrupole_coupling_size_MHz": 31.7, "highest_NQR_line_MHz": 5.11}, "O1": {"Vzz_1e21_V_per_m2": -6.86, "asymmetry": 0.59, "isotope": "17O", "quadrupole_coupling_size_MHz": 4.24, "highest_NQR_line_MHz": 1.2}, "O2": {"Vzz_1e21_V_per_m2": 5.43, "asymmetry": 0.28, "isotope": "17O", "quadrupole_coupling_size_MHz": 3.36, "highest_NQR_line_MHz": 0.993}}}, "structure": {"cell": {"a": 5.251, "b": 9.352, "c": 2.943}, "sites": [["Mn", "4g", 0.0609, 0.3235, 0], ["Ge", "2b", 0, 0, 0.5], ["O", "4g", 0.2302, 0.0431, 0], ["O", "4h", 0.1303, 0.8139, 0.5]], "relaxed_in": "r²SCAN+U (U = 1.7 eV on Mn)", "starting_structure": "a measured one from the Crystallography Open Database"}, "ground_state": {"method": "r²SCAN+U", "program": "dft", "energy_above_hull_meV_per_atom": 17, "magnetic_order": "antiferromagnetic"}, "notes_on_the_results": {"notes": ["By Löwdin's projections, Mn's d orbitals hold 5.25 electrons, and dxy + dx²−y² − (dxz + dyz)/2 − dz² is −0.03, with z along the axis of Vzz. These counts move charge from anions to cations, so they compare only between sites with like neighbours, and to about 0.03 electron. A positive imbalance makes Vzz more positive, but uneven p orbitals, which aren't counted, often outweigh it.", "The remaining notes are on the crystal's structure and ground state.", "The crystal lies 17 meV per atom above another structure of this formula, a measured one (COD 9000261) in space group Imma.", "In rougher runs, whose k-points may differ, another magnetic order has nearly the lowest one's energy, and a gap in r²SCAN+U that is about 0.7 eV wider."]}, "run_times": {"this_property": ["r²SCAN+U single point with electric field gradients (28 atoms, 144 k-points, spin-polarised): 32 s on 16 vCPUs (AMD EPYC).", "r²SCAN+U single point (28 atoms, 144 k-points, spin-polarised): 40 s on 16 vCPUs (AMD EPYC).", "Together these used 19 vCPU-minutes."]}}